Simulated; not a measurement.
{"film": "amorphous Ga–Zn oxide (Ga:Zn = 1:5)", "defect": "one added H", "method": "Plane-wave PAW DFT in VASP 6.6.1, with the potentials In_d, Ga_d_GW, Zn, O and H, at 450 eV, in a periodic amorphous cell of about 72 metal atoms, made self-consistent at the one k-point (¼, ¼, ¼). Each run begins with a rough one in PBEsol, which in a charged cell gives a BRMIX warning, as it starts from neutral atoms. Every run is a single point at a structure that r²SCAN relaxed in our DFT code, in a cell that a learned potential had quenched. A defect's structure is a minimum from a search about one site. It needn't be the lowest there, nor its charge the stable one. The cell has one defect for about 100 O, and a uniform background cancels any charge. Its O are matched to the perfect film's by the least movement, which also names any vacant site, and a distance from the defect is from the nearest of that site and its H. r²SCAN and LAK are meta-GGAs, and HSE06 is a screened hybrid. A hyperfine coupling, as ESR or ENDOR sees it, is between the cell's one unpaired electron and a nucleus, with the atoms at rest, scalar relativity and no spin–orbit coupling. It has an isotropic (Fermi contact) part and a dipolar one, and its principal values include both. The core's polarisation is included for O, and left out for the metals. The nuclear g-factors are 5.586 for ¹H, −0.758 for ¹⁷O, 1.231 for ¹¹⁵In, 1.344 for ⁶⁹Ga and 0.350 for ⁶⁷Zn, from PySCF's table. An atom's spin is that within its own sphere, so the atoms' spins add up to less than one, and H's small sphere holds only about 37% of a neutral H atom's. The spread is the share of the atoms over which the spin lies, by the participation ratio of their spins' sizes. The pattern's standard deviation is that in field of all the ESR lines together, resolved splittings included, from the couplings of all the cell's In, Ga and H, taken as those isotopes, over all directions, at a g of 2 and in a much greater field. It isn't one line's width, and where one nucleus gives most of it, ESR may see separate lines. In, Ga and Zn count as bonded to O within 2.65, 2.35 and 2.5 Å, and to H within 2.45, 2.2 and 2.25, and H to O within 1.3.", "film's_making": "The film is modelled by 7 cubic, periodic and stoichiometric cells of 150 atoms, with no surface and no hydrogen of their own. A learned potential cooled each from a melt, at 30 K/ps from 1,900 to 700 K, at no pressure. Most compositions were cooled more slowly, but those like this one then tend to crystallise. 1 more of this film's cells was dropped for beginning to crystallise. r²SCAN relaxed the cells to zero pressure, though a cube keeps a shear stress of about 1 GPa, and aged them: it put a vacancy (neutral, and +2) or a proton at each O, or a hydride beside each metal atom, relaxed, undid that and relaxed again, and kept any form that was over 0.04 eV lower with no O–O or metal–metal bond. A wider search can still find lower ones. A sputtered or ALD film isn't made so, and its structure may differ.", "known_errors": "Such a form is almost never the stable one, and many sites have none. Of about 2,100, 99% lay over the mean of the two neighbouring charges in HSE06, and a neutral H atom by 1.7 to 3.2 eV. In eight small radicals in r²SCAN, each element's largest principal values were on average within 3% of those of PySCF with all electrons. In another, whose spin lies in a p orbital of O, r²SCAN's isotropic part there was 50% too large, and HSE06's 4%. At a Zn with spin in its d shell, the core's term that is left out can exceed the isotropic coupling. In six defects' cells in r²SCAN, four k-points moved the largest isotropic coupling by at most 3%, though in three the gap closed, so a larger cell, which wasn't tried, might not hold the electron so. LAK's and HSE06's values are at r²SCAN's structure, and would differ at their own. No second code has repeated a film.", "lab_check": "Against the largest principal values at ten nuclei, of interstitial Zn in ZnSe, H in CaF₂, muonium in MgO and the radicals ZnH, GaO and InO, HSE06's median miss was 5%, with eight within 30%, which passes our bars of 15% and three quarters. r²SCAN's was 5%, and LAK's 6%. But the only Ga and In among them, in GaO and InO, were 46 and 68% too small in HSE06, 30 and 44% in r²SCAN, and 10 and 12% in LAK. We found no measured coupling of a vacancy, or in a film.", "series": "Hyperfine couplings: added H atoms in amorphous Ga–Zn oxide (Ga:Zn = 1:5)", "cell": {"name": "cell 3, site 90", "atoms_with_no_defect": "Ga12 Zn60 O78", "side_Å": 12.41, "film's_density_g/cm³": 5.27}, "charge": "0", "hydrogen_is": "H on metal", "electrons": "one fewer than O²⁻, OH⁻, H⁻ and H₂ need, as with a neutral H atom or a hole on O", "energy_over_the_mean_of_the_two_neighbouring_charges'_forms_(at_−1,_the_one_that_was_searched_as_H⁻_on_metal)_in_HSE06_in_dft,_which_is_positive_if_this_form_is_never_the_stable_one_eV": 2.14, "spin's_spread": {"r²SCAN": 0.076, "LAK": 0.077, "HSE06": 0.055}, "atom_with_the_most_spin_in_its_sphere": {"r²SCAN": "O 118", "LAK": "O 118", "HSE06": "H 150"}, "nuclei,_which_are_any_H_and_the_atoms_with_the_most_spin_or_contact_density": [{"nucleus": "¹H of atom 150", "neighbours_(and_how_many_O_each_metal_has)": "Zn at 1.68 Å (3 O), Zn at 1.83 Å (4 O); nearest O at 2.45 and 2.61 Å", "spin_in_s,_p_and_d": {"r²SCAN": "0.125 0.000 0.000", "LAK": "0.122 0.000 0.000", "HSE06": "0.171 0.000 0.000"}, "isotropic_coupling_MHz": {"HSE06": 650}, "principal_values_MHz": {"HSE06": [648, 649, 651]}}, {"nucleus": "¹⁷O of atom 118", "neighbours_(and_how_many_O_each_metal_has)": "Zn at 1.83 Å (3 O), Zn at 1.89 Å (4 O), Zn at 1.94 Å (4 O), Zn at 2.25 Å (5 O)", "from_the_defect_Å": 2.66, "in_the_perfect_film": "Zn at 1.80 Å (3 O), Zn at 1.93 Å (4 O), Zn at 1.93 Å (4 O), Zn at 2.25 Å (5 O)", "moved_from_there_Å": 1.24, "spin_in_s,_p_and_d": {"r²SCAN": "0.003 0.128 0.000", "LAK": "0.003 0.131 0.000", "HSE06": "0.003 0.147 0.000"}, "isotropic_coupling_MHz": {"HSE06": -12.5}, "principal_values_MHz": {"HSE06": [15.6, 15.9, -69.1]}}, {"nucleus": "¹⁷O of atom 110", "neighbours_(and_how_many_O_each_metal_has)": "Ga at 1.98 Å (5 O), Zn at 1.99 Å (4 O), Zn at 2.03 Å (5 O), Zn at 2.04 Å (5 O)", "from_the_defect_Å": 2.45, "in_the_perfect_film": "Zn at 1.95 Å (4 O), Ga at 1.99 Å (5 O), Zn at 2.01 Å (5 O), Zn at 2.03 Å (5 O)", "moved_from_there_Å": 0.19, "spin_in_s,_p_and_d": {"r²SCAN": "0.003 0.096 0.000", "LAK": "0.004 0.099 0.000", "HSE06": "0.004 0.107 0.000"}, "isotropic_coupling_MHz": {"HSE06": -27.1}, "principal_values_MHz": {"HSE06": [-6.6, -6.8, -68.0]}}, {"nucleus": "⁶⁷Zn of atom 14", "neighbours": "O at 1.83, 1.90 and 2.03 Å; H at 1.68 Å; nearest metal Zn at 2.71 Å", "from_the_defect_Å": 1.68, "in_the_perfect_film": "O at 1.80, 1.85 and 2.03 Å; nearest metal Zn at 2.69 Å", "moved_from_there_Å": 0.11, "spin_in_s,_p_and_d": {"r²SCAN": "-0.014 0.012 0.091", "LAK": "-0.014 0.010 0.096", "HSE06": "-0.019 0.016 0.091"}, "isotropic_coupling_MHz": {"HSE06": -88}, "principal_values_MHz": {"HSE06": [-71, -82]}}, {"nucleus": "⁶⁷Zn of atom 16", "neighbours": "O at 1.99, 2.01, 2.02 and 2.02 Å; H at 1.83 Å; nearest metal Ga at 2.94 Å", "from_the_defect_Å": 1.83, "in_the_perfect_film": "O at 1.95, 1.98, 2.00 and 2.00 Å; nearest metal Zn at 2.88 Å", "moved_from_there_Å": 0.18, "spin_in_s,_p_and_d": {"r²SCAN": "-0.009 -0.004 0.061", "LAK": "-0.009 -0.005 0.064", "HSE06": "-0.011 -0.004 0.055"}, "isotropic_coupling_MHz": {"HSE06": -48.9}, "principal_values_MHz": {"HSE06": [-37.2, -48.8, -60.8]}}, {"nucleus": "⁶⁷Zn of atom 43", "neighbours": "O at 1.97, 1.99, 2.02, 2.13 and 2.25 Å; nearest metal Zn at 2.94 Å", "from_the_defect_Å": 4.89, "in_the_perfect_film": "O at 1.93, 1.98, 1.98 and 2.00 Å; nearest metal Zn at 2.85 Å", "moved_from_there_Å": 0.23, "spin_in_s,_p_and_d": {"r²SCAN": "-0.002 -0.001 0.011", "LAK": "-0.001 -0.001 0.011", "HSE06": "-0.002 0.000 0.007"}, "isotropic_coupling_MHz": {"HSE06": -8.0}, "principal_values_MHz": {"HSE06": [-5.9, -8.7, -9.3]}}, {"nucleus": "⁶⁹Ga of atom 8", "neighbours": "O at 1.84, 1.93, 1.94, 1.98 and 2.11 Å; nearest metal Zn at 2.91 Å", "from_the_defect_Å": 4.17, "in_the_perfect_film": "O at 1.84, 1.94, 1.95, 1.99 and 2.11 Å; nearest metal Zn at 2.90 Å", "moved_from_there_Å": 0.05, "spin_in_s,_p_and_d": {"r²SCAN": "-0.001 0.000 0.001", "LAK": "-0.001 0.000 0.001", "HSE06": "-0.001 0.000 0.001"}, "isotropic_coupling_MHz": {"HSE06": -27.3}, "principal_values_MHz": {"HSE06": [-24.8, -28.4, -28.6]}}], "ESR_pattern's_standard_deviation_mT": {"whole": {"r²SCAN": 8.7, "LAK": 8.5, "HSE06": 11.7}, "without_the_nucleus_that_adds_most": {"r²SCAN": 0.9, "LAK": 1.0, "HSE06": 1.1}}, "run_times": ["r²SCAN single point with spin, and hyperfine couplings, in VASP (151 atoms): 1,428 s on 16 vCPUs (AMD EPYC).", "LAK single point with spin, and hyperfine couplings, in VASP (151 atoms): 1,443 s on 16 vCPUs (AMD EPYC).", "HSE06 single point with spin, and hyperfine couplings, in VASP (151 atoms): 2,960 s on 32 vCPUs (Intel Xeon)."]}